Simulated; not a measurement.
{"formula": "LaOs2", "space_group": "P6_3/mmc", "property": "relaxed structure and ground state", "method": {"name": "r²SCAN+rVV10", "program": "dft", "spin_orbit_shift_from": {"band gap": "r²SCAN+rVV10+SOC", "formation energy": "r²SCAN+rVV10+SOC"}, "in_general": "The crystal is relaxed with density functional theory in a plane-wave PAW code, using r²SCAN+rVV10, with spin. That is r²SCAN, a meta-GGA functional, with the nonlocal rVV10 term for dispersion forces. DFT starts from a learned potential's guess (PET-MAD or PET-OMat) where that lies near the starting structure, and from the starting structure too where the guess goes far. A few collinear magnetic orders are tried wherever a moment survives, and the relaxation keeps the starting symmetry unless such an order lowers it. All this is at 0 K, for perfectly ordered crystals, without zero-point energy, spin–orbit coupling or a Hubbard U."}, "structure": {"cell": {"a": 5.325, "c": 9.267}, "sites": [["La", "4f", "1/3", "2/3", 0.0648], ["Os", "2a", 0, 0, 0], ["Os", "6h", 0.831, 0.662, 0.25]], "relaxed_in": "r²SCAN+rVV10", "starting_structure": "a calculated one from the Materials Project", "before_relaxation": {"space_group": "P6_3/mmc", "cell": {"a": 5.346, "c": 9.327}, "sites": [["La", "4f", "1/3", "2/3", 0.0651], ["Os", "2a", 0, 0, 0], ["Os", "6h", 0.8308, 0.6616, 0.25]]}}, "values": {"volume_Å3_per_atom": 18.97, "density_g_per_cm3": 15.16, "formation_energy_eV_per_atom": -0.045, "cohesive_energy_eV_per_atom": 7.19, "band_gap_eV": 0.0, "formation_energy_with_spin_orbit_eV_per_atom": -0.067, "band_gap_with_spin_orbit_eV": 0.0, "magnetic_order": "none"}, "notes_on_the_results": {"notes": ["Relaxed LaOs₂: space group P6_3/mmc, 12 atoms in the primitive cell, 18.97 Å³ per atom, 15.16 g/cm³", "Neighbours: La has 12 Os (3 at 3.13, 6 at 3.17 and 3 at 3.29 Å) and 4 La (3 at 3.30 and 1 at 3.43 Å). Os1 has 6 Os at 2.79 Å and 6 La at 3.13 Å [icosahedron]. Os2 has 6 Os (2 at 2.63, 2 at 2.70 and 2 at 2.79 Å) and 6 La (4 at 3.17 and 2 at 3.29 Å) [icosahedron].", "Formation energy: −0.045 eV per atom, from double hcp La (space group P6_3/mmc) and hcp Os (space group P6_3/mmc).", "Cohesive energy: 7.19 eV per atom, from free atoms. The elements' own are La 4.23, Os 8.60. The calculated values leave out spin–orbit coupling, which lowers the cohesive energy of this crystal by 0.23 eV per atom, to 6.96. That estimate combines the change in its formation energy with those in the elements' own cohesive energies.", "Magnetism: no moments. No lower state came from starting with parallel or opposed spins.", "Band gap (r²SCAN+rVV10): none, so it is a metal. The density of states at the Fermi level, averaged over about 0.1 eV, is 0.94 per eV per atom.", "In r²SCAN+rVV10 it is a metal with spin–orbit coupling and without it. The coupling hardly changes the density of states at the Fermi level.", "In r²SCAN+rVV10 the coupling lowers the formation energy by 0.022 eV per atom, to −0.067."]}, "run_times": {"this_calculation": ["r²SCAN+rVV10 single point, 7 runs (12 atoms): from 10 s (192 k-points, light settings) to 59 s (196 k-points, spin-polarised, light settings) on 4 vCPUs, summing to 3.2 min.", "r²SCAN+rVV10 single point, 5 runs: from 9 s (12 atoms, 600 k-points) to 57 s (24 atoms, 96 k-points, spin-polarised, light settings) on 16 vCPUs, summing to 2.5 min.", "r²SCAN+rVV10 relaxation, 2 runs (12 atoms): 19 s (245 k-points, 8 steps) and 21 s (600 k-points, 4 steps) on 16 vCPUs (Intel Xeon).", "r²SCAN+rVV10 single point with band energies (12 atoms, 320 k-points, bands at 102 k-points): 11 s on 16 vCPUs (AMD EPYC).", "r²SCAN+rVV10 single point with density of states (12 atoms, 144 k-points, 1,152-point k-mesh for the density of states): 6 s on 16 vCPUs (AMD EPYC).", "r²SCAN+rVV10+SOC single point with density of states (12 atoms, 144 k-points, 1,152-point k-mesh for the density of states): 28 s on 16 vCPUs (AMD EPYC).", "Together these used 75 vCPU-minutes."]}}